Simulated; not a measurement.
{"formula": "V2Ru2SbAs", "space_group": "Pm", "property": "electric field gradients and quadrupole couplings", "method": {"name": "r²SCAN", "program": "dft", "known_error": "In our tests on 74 crystals, 83 quadrupole couplings of various elements lay typically 10% from the measured ones, and within 25% four times in five, though small ones can be far off."}, "notes": ["The gradients are for atoms at rest. Vzz is the tensor's principal value of largest size. A coupling is the size of eQVzz/h, for the isotope's tabulated quadrupole moment Q (Stone, IAEA, INDC(NDS)-0833, 2021). A site's number counts its element's sites in the structure's order.", "Spin–orbit coupling is left out, which can move the gradients at and beside Sb. In our tests it moved some heavy elements' by next to nothing, and Bi's in Bi₂Se₃ by over half."], "caution": "Some of these results are doubtful; see the notes after them.", "structure": {"cell": {"a": 10.185, "b": 4.15, "c": 10.217, "beta": 109.51}, "sites": [["V", "1a", 0, 0, 0], ["V", "1a", 0.242, 0, 0.7532], ["V", "1a", 0.4926, 0, 0.5073], ["V", "1a", 0.7467, 0, 0.2662], ["V", "1b", 0.1206, 0.5, 0.3916], ["V", "1b", 0.3717, 0.5, 0.1315], ["V", "1b", 0.6155, 0.5, 0.877], ["V", "1b", 0.8737, 0.5, 0.6303], ["Ru", "1a", 0.0005, 0, 0.7535], ["Ru", "1a", 0.2406, 0, 0.512], ["Ru", "1a", 0.5038, 0, 0.2649], ["Ru", "1a", 0.7448, 0, 0.0053], ["Ru", "1b", 0.1241, 0.5, 0.1209], ["Ru", "1b", 0.3632, 0.5, 0.8738], ["Ru", "1b", 0.6103, 0.5, 0.6243], ["Ru", "1b", 0.8724, 0.5, 0.393], ["Sb", "1a", 0.2458, 0, 0.2593], ["Sb", "1a", 0.4936, 0, 0.0074], ["Sb", "1a", 0.7453, 0, 0.7536], ["Sb", "1b", 0.8743, 0.5, 0.1364], ["As", "1a", 0.9943, 0, 0.5075], ["As", "1b", 0.1194, 0.5, 0.8762], ["As", "1b", 0.3671, 0.5, 0.6304], ["As", "1b", 0.6212, 0.5, 0.3842]], "relaxed_in": "r²SCAN", "starting_structure": "a calculated one from the Open Quantum Materials Database"}, "values": {"sites": {"V1": {"Vzz_1e21_V_per_m2": 0.45, "asymmetry": 0.89, "isotope": "51V", "quadrupole_coupling_size_MHz": 0.561, "highest_NQR_line_MHz": 0.11}, "V2": {"Vzz_1e21_V_per_m2": -0.37, "asymmetry": 0.56, "isotope": "51V", "quadrupole_coupling_size_MHz": 0.46, "highest_NQR_line_MHz": 0.095}, "V3": {"Vzz_1e21_V_per_m2": -1.1, "asymmetry": 0.85, "isotope": "51V", "quadrupole_coupling_size_MHz": 1.38, "highest_NQR_line_MHz": 0.273}, "V4": {"Vzz_1e21_V_per_m2": -0.58, "asymmetry": 0.54, "isotope": "51V", "quadrupole_coupling_size_MHz": 0.734, "highest_NQR_line_MHz": 0.153}, "V5": {"Vzz_1e21_V_per_m2": 1.57, "asymmetry": 0.02, "isotope": "51V", "quadrupole_coupling_size_MHz": 1.97, "highest_NQR_line_MHz": 0.422}, "V6": {"Vzz_1e21_V_per_m2": 1.17, "asymmetry": 0.54, "isotope": "51V", "quadrupole_coupling_size_MHz": 1.47, "highest_NQR_line_MHz": 0.305}, "V7": {"Vzz_1e21_V_per_m2": 0.76, "asymmetry": 0.17, "isotope": "51V", "quadrupole_coupling_size_MHz": 0.949, "highest_NQR_line_MHz": 0.203}, "V8": {"Vzz_1e21_V_per_m2": 0.75, "asymmetry": 0.04, "isotope": "51V", "quadrupole_coupling_size_MHz": 0.937, "highest_NQR_line_MHz": 0.201}, "Ru1": {"Vzz_1e21_V_per_m2": 0.65, "asymmetry": 0.82, "isotope": "101Ru", "quadrupole_coupling_size_MHz": 7.23, "highest_NQR_line_MHz": 1.97}, "Ru2": {"Vzz_1e21_V_per_m2": -0.94, "asymmetry": 0.28, "isotope": "101Ru", "quadrupole_coupling_size_MHz": 10.5, "highest_NQR_line_MHz": 3.09}, "Ru3": {"Vzz_1e21_V_per_m2": -1.37, "asymmetry": 0.76, "isotope": "101Ru", "quadrupole_coupling_size_MHz": 15.2, "highest_NQR_line_MHz": 4.2}, "Ru4": {"Vzz_1e21_V_per_m2": -0.72, "asymmetry": 0.82, "isotope": "101Ru", "quadrupole_coupling_size_MHz": 8.03, "highest_NQR_line_MHz": 2.18}, "Ru5": {"Vzz_1e21_V_per_m2": 0.48, "asymmetry": 0.17, "isotope": "101Ru", "quadrupole_coupling_size_MHz": 5.34, "highest_NQR_line_MHz": 1.59}, "Ru6": {"Vzz_1e21_V_per_m2": -1.07, "asymmetry": 0.84, "isotope": "101Ru", "quadrupole_coupling_size_MHz": 11.9, "highest_NQR_line_MHz": 3.22}, "Ru7": {"Vzz_1e21_V_per_m2": -1.19, "asymmetry": 0.63, "isotope": "101Ru", "quadrupole_coupling_size_MHz": 13.3, "highest_NQR_line_MHz": 3.73}, "Ru8": {"Vzz_1e21_V_per_m2": 1.46, "asymmetry": 0.77, "isotope": "101Ru", "quadrupole_coupling_size_MHz": 16.2, "highest_NQR_line_MHz": 4.46}, "Sb1": {"Vzz_1e21_V_per_m2": 1.9, "asymmetry": 0.48, "isotope": "121Sb", "quadrupole_coupling_size_MHz": 24.9, "highest_NQR_line_MHz": 7.19}, "Sb2": {"Vzz_1e21_V_per_m2": -1.84, "asymmetry": 0.87, "isotope": "121Sb", "quadrupole_coupling_size_MHz": 24.2, "highest_NQR_line_MHz": 6.54}, "Sb3": {"Vzz_1e21_V_per_m2": -1.55, "asymmetry": 0.42, "isotope": "121Sb", "quadrupole_coupling_size_MHz": 20.3, "highest_NQR_line_MHz": 5.9}, "Sb4": {"Vzz_1e21_V_per_m2": 2.41, "asymmetry": 0.7, "isotope": "121Sb", "quadrupole_coupling_size_MHz": 31.6, "highest_NQR_line_MHz": 8.78}, "As1": {"Vzz_1e21_V_per_m2": -0.48, "asymmetry": 0.9, "Vzz_axis": "towards a neighbouring Ru", "isotope": "75As", "quadrupole_coupling_size_MHz": 3.6, "highest_NQR_line_MHz": 2.03}, "As2": {"Vzz_1e21_V_per_m2": -1.38, "asymmetry": 0.08, "Vzz_axis": "at 44° to its shortest bond (to Ru)", "isotope": "75As", "quadrupole_coupling_size_MHz": 10.4, "highest_NQR_line_MHz": 5.19}, "As3": {"Vzz_1e21_V_per_m2": 1.54, "asymmetry": 0.58, "Vzz_axis": "along b", "isotope": "75As", "quadrupole_coupling_size_MHz": 11.6, "highest_NQR_line_MHz": 6.1}, "As4": {"Vzz_1e21_V_per_m2": 1.79, "asymmetry": 0.25, "Vzz_axis": "at 83° to its shortest bond (to Ru)", "isotope": "75As", "quadrupole_coupling_size_MHz": 13.5, "highest_NQR_line_MHz": 6.81}}}, "ground_state": {"method": "r²SCAN", "program": "dft", "energy_above_hull_meV_per_atom": 42, "magnetic_order": "none"}, "notes_on_the_results": {"notes": ["By Löwdin's projections, As2's p orbital along the axis of Vzz holds 1.25 electrons, and the two across it 1.24 each on average; As3's p orbital along the axis of Vzz holds 1.24 electrons, and the two across it 1.25 each on average; As4's p orbital along the axis of Vzz holds 1.24 electrons, and the two across it 1.25 each on average. These counts move charge from anions to cations, so they compare only between sites with like neighbours, and to about 0.03 electron. In our tests an imbalance of under 0.2 electron followed the gradient poorly.", "Where the asymmetry is near 1, Vzz's sign and axis say little.", "The remaining notes are on the crystal's structure and ground state.", "In r²SCAN, a gap as narrow as this crystal's is often half the real one, or less."]}, "run_times": {"this_property": ["r²SCAN single point with electric field gradients (24 atoms, 100 k-points): 88 s on 16 vCPUs (Intel Xeon).", "r²SCAN single point (24 atoms, 100 k-points): 61 s on 16 vCPUs (AMD EPYC).", "Together these used 40 vCPU-minutes."]}}